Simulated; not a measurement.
{"formula": "SiC", "space_group": "R3m", "property": "point defect", "of": {"defect": "interstitial Si"}, "method": {"name": "r²SCAN supercell at one k-point, searched from several starting structures in PBEsol, corrected for its size, and set against HSE06's band edges", "program": "VASP 6.6.1, with our DFT code for the band edges and the permittivity, and pydefect 0.10.1 for the correction", "known_error": "This sort of defect wasn't checked systematically, but donors' levels deeper than 0.1 eV were 0.4 eV from measured ones on average, and anion vacancies' 0.6 eV; formation energies were 0.5 eV off for Schottky and Frenkel pairs, nearly all in halides, and a like calculation of neutral oxygen vacancies was 0.8 eV off."}, "notes": ["Charges from +4 to 0 were calculated, in a supercell of 126 atoms whose images lie 9.2 Å apart. There, at one mean-value k-point, away from Γ, VASP relaxed 23 defect structures with PBEsol, and then, with r²SCAN, the best at each charge that the defect held. A relaxation stops, often at its first step in the second functional, once it is predicted to gain under 4 meV more in the first or 8 meV in the second, and that gain is counted. One that runs out of steps may have up to 50 meV left. The size correction (after Kumagai and Oba) uses a static permittivity of 9.8 to 10.2 by axis.", "The remaining notes are on the crystal's structure and ground state.", "The gap in r²SCAN is typically 20 to 30% too narrow, by our tests."], "caution": "Some of these results are doubtful; see the notes after them.", "values": {"host_band_gap_eV": 2.74, "stable_charges": [4, 2, 0], "further_charges_may_be_stable": true, "transition_levels": [{"charges": "+4/+2", "above_valence_band_eV": 1.23, "below_conduction_band_eV": 1.5}, {"charges": "+2/0", "above_valence_band_eV": 2.42, "below_conduction_band_eV": 0.32}], "formation_energy_with_fermi_level_at_valence_band_top_eV": {"+4": 2.45, "+3": 3.94, "+2": 4.92, "+1": 7.35, "0": 9.75}, "formation_energy_with_fermi_level_in_mid_gap_eV": 7.65, "growth_for_these_energies": {"favours_the_defect": "most", "chemical_potentials_from_elements_at_0_K_eV": {"Si": 0.0}, "in_equilibrium_with": ["elemental Si"]}, "opposite_growth": {"chemical_potentials_from_elements_at_0_K_eV": {"Si": -0.6}, "in_equilibrium_with": ["elemental C"], "adds_to_formation_energy_eV": 0.6}, "capture_of_a_carrier": {"charge_before": 3, "captures": "hole", "zero_phonon_line_eV": 1.49, "relaxation_energy_eV": 0.19, "mean_phonon_energy_meV": 92, "huang_rhys_factor": 2.0, "classical_barrier_to_nonradiative_capture_eV": 2.25, "emission_peak_if_radiative_eV": 1.3, "emission_width_at_300_K_eV": 0.32}}, "structure": {"cell": {"a": 3.079, "c": 52.864}, "sites": [["Si", "3a", 0, 0, 0], ["Si", "3a", 0, 0, 0.0953], ["Si", "3a", 0, 0, 0.2381], ["Si", "3a", 0, 0, 0.381], ["Si", "3a", 0, 0, 0.5238], ["Si", "3a", 0, 0, 0.6191], ["Si", "3a", 0, 0, 0.8095], ["C", "3a", 0, 0, 0.0357], ["C", "3a", 0, 0, 0.131], ["C", "3a", 0, 0, 0.2739], ["C", "3a", 0, 0, 0.4168], ["C", "3a", 0, 0, 0.5595], ["C", "3a", 0, 0, 0.6548], ["C", "3a", 0, 0, 0.8453]], "relaxed_in": "r²SCAN", "starting_structure": "a calculated one from the Materials Project"}, "ground_state": {"method": "r²SCAN", "program": "our DFT code", "energy_above_hull_meV_per_atom": 0, "magnetic_order": "none"}, "notes_on_the_results": {"notes": ["Aligned by the mean electrostatic potential, HSE06's valence-band top lies 0.49 eV below r²SCAN's, and its conduction-band bottom 0.02 eV above r²SCAN's, whose gap is 2.22 eV with the supercell's settings. Unless it is said below, a deep level stays put while those edges move, so its depth changes by that edge's shift.", "The level (+4/+2) takes more than one electron at once (negative U), and there the charge +3 lies 0.25 eV higher. The level (+2/0) takes more than one electron at once, but there the charge +1 lies 0.02 eV higher, so near that a negative U isn't shown.", "At a charge of +2, it has 3 C at 1.87 Å. At a charge of +4, it has 4 C at 1.83 Å. At a charge of 0, it has 3 C at 1.79 to 1.96 Å, and one Si atom has moved 0.7 Å away from it.", "At a charge of +3 the defect can capture a hole from the valence-band top, which frees 1.49 eV. The atoms then move, by 0.6 amu^½ Å in mass-weighted distance, and give 0.19 eV to phonons, so the emission peaks at 1.30 eV. Of that relaxation, 0.07 eV is the correction for the cell's size, mostly for the ions' polarisation beyond it. The motion and its forces are only those within the cell. By the forces that set off that motion, the phonons' mean energy is 92 meV, and so the Huang–Rhys factor is 2.0. That makes the band 0.31 eV wide at half its height in the cold, and 0.32 eV at 300 K. The two states' parabolas cross 2.3 eV up, which is the classical barrier to capture without light. Any error in HSE06's gap passes into these energies. This capture is at the level (+4/+3), 1.49 eV above the valence-band top and 1.25 eV below the conduction-band bottom. That isn't among the levels above, since the state at a charge of +3 misses being stable by 0.25 eV where it comes nearest. In that state, with one unpaired electron and 41% of the atoms' spin on five Si and one C, it has 4 C at 1.83 Å. Stiff modes rule the phonons' mean energy, so the Huang–Rhys factor is a lower bound. In our tests in GaN, this method's emission peaks were 0.15 to 0.9 eV too low.", "No run was made at a negative charge, since the search stops where PBEsol shows no level of the defect's own for more electrons, so such a state isn't ruled out.", "The size correction reaches 2.8 eV, so the energy at a charge of +4 and +3 is less sure. Each charge's spin was chosen at a k-point that splits degenerate levels, and in PBEsol unless another came close there, so a higher one may be the true one. Only its likeliest places were calculated, so a lower one may have been missed. Only the nearest neighbours are listed, so longer bonds may be left out. HSE06 often makes so wide a gap too narrow, by a few tenths of an eV or, in the widest, by over 2 eV, so levels may lie further from one edge or both than is given, and one just inside the true gap may be missed. The edges' error also passes into the formation energies of charged states, and of those with a shallow or localised carrier."]}, "run_times": {"this_property": ["Our DFT code, r²SCAN single point (14 atoms, 64 k-points): 6 s on 4 vCPUs (AMD EPYC).", "Our DFT code, HSE06 single point with band energies (14 atoms, 64 k-points, bands at 1 k-point): 23 s on 16 vCPUs (AMD EPYC).", "Our DFT code, r²SCAN single point with band energies (14 atoms, 169 k-points, bands at 4 k-points): 10 s on 4 vCPUs (AMD EPYC).", "Our DFT code, r²SCAN DFPT Γ-point phonons, permittivity and Born charges with their ground state (14 atoms, 64 k-points, further k-points of its own for the field's response): 23 s on 16 vCPUs (AMD EPYC).", "pydefect, finite-size charge corrections, 23 runs: 3 to 4 s each on 4 vCPUs (AMD EPYC), summing to 77 s.", "Its runs, timed or not, include those on the perfect crystal, and any on an element, but not those behind its hull of competing phases."]}}